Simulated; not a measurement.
{"formula": "Li3LaNp2S6", "space_group": "C2/m", "property": "magnetic ground state among collinear orders", "method": {"name": "r²SCAN", "program": "dft", "known_error": "On compounds of Ce, Yb and the actinides in our tests, it told rightly whether a magnet has a net moment or is an antiferromagnet in 29 of 41, and gave moments to 30 of 43 that have no magnetic order."}, "notes": ["The moments are spins alone, and a site's is that within a sphere whose radius is about 0.4 of its atom's shortest bond.", "The values with spin–orbit coupling rest on a further run, with no atom moved and the spins started along c. All the others leave it out. A small change in an actinide's spin doesn't show that the coupling matters little.", "A partly filled 5f shell has several states in r²SCAN, and a calculation can end in one that is up to 0.1 eV per atom above the lowest, with another gap and another ranking of the magnetic orders.", "The moments on neptunium are the spins alone, without the orbital moment, which opposes the spin and is usually as large or larger. The real moments on neptunium, and their order, may be quite different, or they may vanish.", "r²SCAN puts the filled 5f levels of neptunium too high and the empty ones too low, so the real gap may be much wider than r²SCAN's.", "With spin–orbit coupling a gap in r²SCAN is usually too narrow, so it needn't be nearer the real one than the gap without."], "caution": "Some of these results are doubtful; see the notes after them.", "structure": {"cell": {"a": 7.052, "b": 12.24, "c": 6.607, "beta": 110.65}, "sites": [["Li", "2a", 0, 0, 0], ["Li", "4g", 0, 0.3256, 0], ["La", "2d", 0, 0.5, 0.5], ["Np", "4h", 0, 0.1661, 0.5], ["S", "4i", 0.2433, 0, 0.7556], ["S", "8j", 0.2459, 0.1704, 0.246]], "relaxed_in": "r²SCAN", "starting_structure": "a calculated one from the Alexandria database"}, "values": {"magnetic_order": "antiferromagnetic", "kind_of_order_is_decided_in_this_method": false, "net_moment_μB_per_formula_unit": 0.0, "site_moments_μB": {"Np": [3.6, -3.6]}, "with_spin_orbit": {"sizes_of_spin_moments_μB": {"Np": 3.46}}, "without_it_on_the_same_k_points": {"sizes_of_spin_moments_μB": {"Np": 3.6}}}, "ground_state": {"method": "r²SCAN", "program": "dft", "energy_above_hull_meV_per_atom": 41}, "notes_on_the_results": {"notes": ["By their coarse meshes of k-points, the list's energies can be several meV off.", "The magnetic order is undecided, since the lowest states are too close to rank with confidence. One of them has a net moment of 8.0 μB per formula unit, and the values are for another. Spins are opposed in 1/3 of the Np–Np pairs at 4.08 Å. The spins form (1 1 −1) layers 1.7 to 3.4 Å apart, two up and two down.", "This is the lowest state found from 13 collinear starts. The list's distances and energies, per Np, are from rougher runs with fewer k-points, on the structure relaxed from parallel spins. With the full k-points, and relaxed only where that promised a gain, this state lies 0.4 meV per Np below parallel spins. Relaxing this order promised next to no gain, so its structure is the one to which the parallel start relaxed. The gap depends on the order: in r²SCAN and on the same k-points, another state, with a net moment of 8.0 μB per formula unit, has a gap that is 0.33 eV narrower. The list leaves out further states, from +14.6 up."]}}